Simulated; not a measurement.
{"formula": "Ca3Mg5", "space_group": "Cmmm", "property": "orbital make-up of the electronic states", "method": {"name": "r²SCAN, with Löwdin's projections of the states", "program": "our DFT code", "known_error": "In our tests on 61 crystals, our DFT code and VASP agreed within 0.05 eV on a centre and 1 point on a share nine times in ten, but another choice of orbitals often changes a share by 10 to 60% of itself, and typically moves a centre by 0.1 eV, or by 0.3 for an early metal's d and 0.7 for a metal's p."}, "notes": ["Our DFT code projects the states on free atoms' orbitals, made orthogonal by Löwdin's method, and our own script averages over energy, so counts and shares are approximate.", "Densities of states are of both spins, and are converged to about 5%, except beside narrow peaks and in dips. Those at the Fermi level are averaged over about 0.1 eV, so beside a steep edge they take in its tail.", "The empty d shell of Ca is projected on for the shares, and not for the counts.", "The d shell of Ca is wide enough to take in part of the neighbours' states, so its weight at the Fermi level can be too high."], "caution": "Some of these results are doubtful; see the notes after them.", "structure": {"cell": {"a": 7.98, "b": 10.914, "c": 5.343}, "sites": [["Ca", "2a", 0, 0, 0], ["Ca", "4j", 0, 0.2524, 0.5], ["Mg", "2b", 0.5, 0, 0], ["Mg", "4e", 0.25, 0.25, 0], ["Mg", "4h", 0.2643, 0, 0.5]], "relaxed_in": "r²SCAN", "starting_structure": "a calculated one from the Alexandria database"}, "values": {"states_at_the_fermi_level_per_eV_per_atom": 0.66, "mean_states_per_eV_per_atom_in_ranges_from_the_fermi_level": {"−1.5 to 0 eV": 0.56, "−0.3 to 0 eV": 0.71, "0 to 0.3 eV": 0.7, "0 to 1.5 eV": 0.59}, "shares_at_the_fermi_level_percent": {"Ca 3d": 50, "the rest": 50}, "states_at_the_fermi_level_per_eV_per_atom_of_its_element": {"Ca 3d": 0.88}}, "ground_state": {"method": "r²SCAN", "program": "our DFT code", "energy_above_hull_meV_per_atom": 93, "magnetic_order": "none"}, "notes_on_the_results": {"notes": ["This analysis names no shell of its elements.", "Within 1.5 eV of the Fermi level the density of states, per eV and atom and averaged over about 0.1 eV, is highest (0.76) at −0.25 eV. Within 1.5 eV of the Fermi level it is lowest (0.38) at −1.45 eV.", "The rest of the states lies in shells that aren't named, such as most elements' outer s, or in no orbital, as between the atoms. At the Fermi level it is so large that the named shells are a poor description. Most metals' empty p shells aren't projected on, so their neighbours' counts and shares take in part of that weight.", "The remaining notes are on the crystal's structure and ground state.", "The crystal's relaxation moved far from the starting structure."]}, "run_times": {"this_property": ["Our DFT code, r²SCAN single point with density of states (8 atoms, 252 k-points, 1,200-point k-mesh for the density of states): 15 s on 16 vCPUs (AMD EPYC)."]}}